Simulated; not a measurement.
{"formula": "Ti6Pd5Au", "space_group": "Immm", "property": "relaxed structure and formation energy", "method": {"name": "r²SCAN", "program": "dft", "known_error": "On alloys and other crystals with few anions or none in our tests, it missed measured formation enthalpies by 0.05 eV per atom and volumes by 1.5% on average. Its competing phases and elements may have used any of our builds. Put on one zero, their energies agreed within 0.13 meV per atom in nine of ten, but about one magnetic run in fifty ended in another state."}, "notes": ["A learned potential took the relaxation's first steps, and DFT finished it. No distortion of lower symmetry was looked for, except any that an order of spins or orbitals brings, so the crystal may be unstable against one.", "The values with spin–orbit coupling rest on a further run, with no atom moved and the spins started along c. All the others leave it out.", "The hull is built from a list of measured and predicted phases of these elements, in the same method. Most of those were relaxed by a learned potential and then loosely by DFT, which in a few left the potential's cell as it was.", "In our tests the cohesive energies of 22 transition metals missed by 0.4 eV per atom on average, and a compound carries its elements' errors in proportion.", "The states at the Fermi level are averaged over about 0.1 eV.", "A label such as Ti1 counts that element's sites, in the structure's order.", "The formation energy is relative to ω-Ti (lower in r²SCAN than its usual form), fcc Pd (ferromagnetic in r²SCAN, unlike the real metal; the moments lower that metal by about 10 meV per Pd atom) and fcc Au.", "Our list of phases has no other structure of this formula, so none was compared.", "r²SCAN can give a metal moments that are too large, or that the real one lacks, and can choose the wrong order."], "structure": {"cell": {"a": 4, "b": 7.817, "c": 12.003}, "sites": [["Ti", "4g", 0, 0.2445, 0], ["Ti", "8l", 0, 0.2529, 0.3324], ["Pd", "2b", 0, 0.5, 0.5], ["Pd", "4i", 0, 0, 0.1675], ["Pd", "4j", 0.5, 0, 0.3331], ["Au", "2c", 0.5, 0.5, 0]], "relaxed_in": "r²SCAN", "before_relaxation": {"source": "a calculated one from the Alexandria database", "space_group": "Immm", "cell": {"a": 4.004, "b": 7.872, "c": 12.042}, "sites": [["Ti", "4g", 0, 0.2443, 0], ["Ti", "8l", 0, 0.2531, 0.3325], ["Pd", "2b", 0, 0.5, 0.5], ["Pd", "4i", 0, 0, 0.1675], ["Pd", "4j", 0.5, 0, 0.3331], ["Au", "2c", 0.5, 0.5, 0]]}}, "values": {"formation_energy_eV_per_atom": -0.528, "energy_above_hull_meV_per_atom": 21, "cohesive_energy_eV_per_atom": 4.86, "band_gap_eV": 0.0, "states_at_fermi_level_per_eV_per_atom": 0.78, "unenhanced_sommerfeld_coefficient_mJ_per_K2_per_mol_of_atoms": 1.83, "density_g_per_cm3": 8.99, "volume_Å3_per_atom": 15.64, "magnetic_order": "antiferromagnetic", "kind_of_order_is_decided_in_this_method": true, "net_moment_μB_per_formula_unit": 0.0, "formation_energy_with_spin_orbit_eV_per_atom": -0.536, "band_gap_with_spin_orbit_eV": 0.0, "states_at_fermi_level_with_spin_orbit_per_eV_per_atom": 0.77, "dimensions_of_bonding": 3, "is_polar": false, "nearest_neighbours_Å": {"Ti–Pd": 2.77, "Ti–Au": 2.82}, "neighbours": {"Ti1": "6 Pd (4 at 2.77 and 2 at 2.83 Å), 2 Au at 2.83 Å and 4 Ti at 2.84 Å [cuboctahedron]", "Ti2": "7 Pd at 2.77 to 2.81 Å, 4 Ti (2 at 2.81 and 2 at 2.84 Å) and 1 Au at 2.82 Å [cuboctahedron]", "Pd1": "8 Ti (4 at 2.77 and 4 at 2.79 Å) and 4 Pd at 2.84 Å [cuboctahedron]", "Pd2": "8 Ti (2 at 2.77, 4 at 2.78 and 2 at 2.80 Å) and 4 Pd (2 at 2.82 and 2 at 2.84 Å) [cuboctahedron]", "Pd3": "8 Ti (2 at 2.77, 4 at 2.81 and 2 at 2.83 Å), 2 Pd at 2.82 Å and 2 Au at 2.83 Å [cuboctahedron]", "Au": "8 Ti (4 at 2.82 and 4 at 2.83 Å) and 4 Pd at 2.83 Å [cuboctahedron]"}, "shortest_distances_of_other_pairs_Å": {"Au–Au": 4.0}, "lowest_mixture_of_other_formulas": [{"formula": "Ti2Pd3", "space_group": "Cmcm", "share_of_atoms": 0.648, "formation_energy_eV_per_atom": -0.616, "structure_is_from": "the Materials Project"}, {"formula": "Ti3Au", "space_group": "Pm-3n", "share_of_atoms": 0.296, "formation_energy_eV_per_atom": -0.387, "structure_is_from": "the Materials Project"}, {"formula": "Ti2Pd3Au", "space_group": "P4mm", "share_of_atoms": 0.056, "formation_energy_eV_per_atom": -0.646, "structure_is_by_analogy": true}], "energy_above_that_mixture_meV_per_atom": 21}, "run_times": {"relaxation_and_ground_state": ["The learned potential PET-MAD, first guess at the structure, which DFT may not use (12 atoms): 20 s on 4 vCPUs (AMD EPYC).", "r²SCAN single point, 2 runs (12 atoms): 14 s (48 k-points, spin-polarised) and 15 s (288 k-points, light settings) on 4 vCPUs (AMD EPYC).", "r²SCAN single point, 30 runs (spin-polarised): from 9 s (12 atoms, 288 k-points, light settings) to 78 s (24 atoms, 320 k-points) on 16 vCPUs (AMD EPYC), summing to 18 min.", "r²SCAN relaxation, 6 runs (spin-polarised): from 21 s (12 atoms, 189 k-points, 6 steps) to 2.0 min (24 atoms, 320 k-points, 4 steps) on 16 vCPUs (AMD EPYC), summing to 5.6 min.", "r²SCAN single point, 2 runs (spin-polarised, light settings): 74 s (12 atoms, 288 k-points) and 4.0 min (24 atoms, 144 k-points) on 16 vCPUs (AMD EPYC).", "r²SCAN single point with band energies (24 atoms, 320 k-points, bands at 126 k-points, spin-polarised): 1.7 min on 16 vCPUs (AMD EPYC).", "r²SCAN single point with density of states (24 atoms, 48 k-points, 384-point k-mesh for the density of states, spin-polarised): 51 s on 16 vCPUs (AMD EPYC).", "r²SCAN+SOC single point with density of states (24 atoms, 48 k-points, 384-point k-mesh for the density of states): 2.8 min on 16 vCPUs (AMD EPYC).", "Together these used 9.2 vCPU-hours."]}}